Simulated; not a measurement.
{"formula": "Cu2In", "space_group": "Fd-3m", "property": "electric field gradients and quadrupole couplings", "method": {"name": "r²SCAN", "program": "dft", "known_error": "In our tests on 74 crystals, 83 quadrupole couplings of various elements lay typically 10% from the measured ones, and within 25% four times in five, though small ones can be far off."}, "notes": ["The gradients are for atoms at rest. Vzz is the tensor's principal value of largest size. A coupling is the size of eQVzz/h, for the isotope's tabulated quadrupole moment Q (Stone, IAEA, INDC(NDS)-0833, 2021).", "Spin–orbit coupling is left out, which can move the gradients at and beside In. In our tests it moved some heavy elements' by next to nothing, and Bi's in Bi₂Se₃ by over half."], "structure": {"origin_choice": 2, "cell": {"a": 7.051}, "sites": [["Cu", "16c", 0, 0, 0], ["In", "8b", 0.375, 0.375, 0.375]], "relaxed_in": "r²SCAN", "starting_structure": "a calculated one from the Alexandria database"}, "values": {"sites": {"Cu": {"Vzz_1e21_V_per_m2": -6.74, "asymmetry": 0.0, "Vzz_axis": "along ⟨111⟩", "isotope": "63Cu", "quadrupole_coupling_size_MHz": 35.9, "highest_NQR_line_MHz": 17.9}, "In": {"Vzz_1e21_V_per_m2": 0.0}}}, "ground_state": {"method": "r²SCAN", "program": "dft", "energy_above_hull_meV_per_atom": 3, "magnetic_order": "none"}, "notes_on_the_results": {"notes": ["Among the atoms of Cu, Vzz lies along 4 different directions.", "By Löwdin's projections, Cu's d orbitals hold 9.77 electrons, and dxy + dx²−y² − (dxz + dyz)/2 − dz² is 0.00, with z along the axis of Vzz. These counts move charge from anions to cations, so they compare only between sites with like neighbours, and to about 0.03 electron. A positive imbalance makes Vzz more positive, but uneven p orbitals, which aren't counted, often outweigh it."]}, "run_times": {"this_property": ["r²SCAN single point with electric field gradients, 2 runs (6 atoms): 10 s (13×13×13 k-mesh) and 16 s (17×17×17 k-mesh) on 4 vCPUs (AMD EPYC).", "r²SCAN single point (6 atoms, 1,024 k-points): 8 s on 4 vCPUs (AMD EPYC).", "Together these used 2.3 vCPU-minutes."]}}